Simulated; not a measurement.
{"formula": "NaHF2", "space_group": "Pnnm", "property": "relaxed structure and formation energy", "method": {"name": "r²SCAN", "program": "dft", "known_error": "On oxides and halides in our tests, it missed measured formation enthalpies by 0.07 eV per atom and volumes by 1% on average. Its competing phases and elements may have used any of our builds. Put on one zero, their energies agreed within 0.13 meV per atom in nine of ten, but about one magnetic run in fifty ended in another state."}, "notes": ["A learned potential took the relaxation's first steps, and DFT finished it. No distortion of lower symmetry was looked for, except any that an order of spins or orbitals brings, so the crystal may be unstable against one.", "The hull is built from a list of measured and predicted phases of these elements, in the same method. Most of those were relaxed by a learned potential and then loosely by DFT, which in a few left the potential's cell as it was.", "The formation energy leaves out zero-point energy, which matters with so much hydrogen.", "The formation energy is relative to bcc Na, H₂ molecules and F₂ molecules.", "The gap of a halide in r²SCAN is typically 25 to 35% too narrow, by our tests."], "structure": {"cell": {"a": 4.689, "b": 5.495, "c": 3.378}, "sites": [["Na", "2a", 0, 0, 0], ["H", "2c", 0, 0.5, 0], ["F", "4g", 0.1989, 0.3819, 0]], "relaxed_in": "r²SCAN", "before_relaxation": {"source": "a calculated one from the Materials Cloud three-dimensional crystals database, as copied in the data set Massive Atomic Diversity", "space_group": "Pnnm", "cell": {"a": 4.733, "b": 5.576, "c": 3.444}, "sites": [["Na", "2a", 0, 0, 0], ["H", "2c", 0, 0.5, 0], ["F", "4g", 0.1987, 0.383, 0]]}}, "values": {"formation_energy_eV_per_atom": -2.389, "energy_above_hull_meV_per_atom": 0, "cohesive_energy_eV_per_atom": 3.68, "band_gap_eV": 8.11, "gap_is_direct": false, "least_direct_gap_eV": 8.15, "density_g_per_cm3": 2.37, "volume_Å3_per_atom": 10.88, "magnetic_order": "none", "dimensions_of_bonding": 3, "is_polar": false, "nearest_neighbours_Å": {"H–F": 1.14, "Na–F": 2.3}, "neighbours": {"Na": "6 F at 2.30 Å [NaF₆ octahedron, angles 85 to 95°]", "H": "2 F at 1.14 Å (180° apart)", "F": "1 H at 1.14 Å and 3 Na at 2.30 Å"}, "shortest_distances_of_other_pairs_Å": {"Na–Na": 3.38}, "lowest_mixture_of_other_formulas": [{"formula": "NaH2F3", "space_group": "Pnma", "share_of_atoms": 0.75, "formation_energy_eV_per_atom": -2.158, "structure_is_from": "OQMD"}, {"formula": "NaF", "space_group": "Fm-3m", "share_of_atoms": 0.25, "formation_energy_eV_per_atom": -2.951, "structure_is_from": "the Materials Project"}], "energy_above_that_mixture_meV_per_atom": -32}, "measured": ["Measured on NaHF2 (R-3m): density 2.14 g/cm³.", "Measured on NaHF2 (R-3m): formation enthalpy -920.5 kJ/mol (298.15 K, evaluated thermochemical table).", "Measured on NaHF2 (R-3m): formation enthalpy -920.5 kJ/mol, or -2.385 eV/atom (298.15 K, evaluated thermochemical table).", "Measured on NaHF2 (R-3m): volume 11.98 Å³/atom (diffraction)."], "notes_on_the_results": {"notes": ["Through its 6 F, Na shares edges with 2 Na, and corners with 8 Na (Na–F–Na 121°).", "Another structure of this formula, a measured one (COD 1541847) in space group R-3m, lies 2 meV per atom above the crystal, which counts as a tie, and its volume is about 7% larger.", "No moments survive from a start with parallel spins.", "The band gap is indirect, from a point near k = (0.41, 0, 0) to Γ. The least direct gap lies at Γ. Here k is in the reciprocal axes of the conventional cell."]}, "run_times": {"relaxation_and_ground_state": ["r²SCAN single point, 2 runs (8 atoms): 7 s (120 k-points, spin-polarised) and 8 s (420 k-points) on 4 vCPUs (AMD EPYC).", "r²SCAN relaxation (8 atoms, 120 k-points, 7 steps): 7 s on 4 vCPUs (AMD EPYC).", "r²SCAN single point with band energies, 2 runs (8 atoms, 120 k-points): 7 s (bands at 11 k-points) and 9 s (bands at 143 k-points) on 4 vCPUs (AMD EPYC).", "Together these used 2.5 vCPU-minutes."]}}